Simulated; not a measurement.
{"formula": "Ta2Si", "space_group": "I4/mcm", "property": "core-level binding energy in X-ray photoemission", "of": {"line": "Ta 4f7/2"}, "method": {"name": "HSE06 without the valence electrons' spin–orbit coupling, with a core electron lifted to the Fermi level on one atom in a supercell of 24 atoms, and the valence electrons relaxed (ΔSCF)", "program": "dft", "known_error": "In our tests without moments, this calculation in HSE06 put 15 measured lines of elements past Ti too low by 0.4 to 2.8 eV, so only differences between one element's crystals should be set against measurements."}, "notes": ["By the DFT code's own estimate, its PAW data for the atom with the hole could move these energies by up to 0.25 eV.", "The energies are the calculation's own, with no measured line to set their scale. In the supercell, the DFT code's search for a lower state of the electrons was off. Satellites, vibrations and surfaces are left out."], "structure": {"cell": {"a": 6.169, "c": 5.048}, "sites": [["Ta", "8h", 0.1636, 0.6636, 0], ["Si", "4a", 0, 0, 0.25]], "relaxed_in": "r²SCAN", "starting_structure": "a calculated one from the Materials Project"}, "values": {"binding_energy_from_the_fermi_level_eV": 22.35, "counted_from": "the Fermi level"}, "ground_state": {"method": "r²SCAN", "program": "dft", "energy_above_hull_meV_per_atom": 0, "magnetic_order": "none"}, "notes_on_the_results": {"notes": ["The same calculation in plain r²SCAN gives 22.93 eV. Part of that difference is the core's own, and alike in all of the element's crystals.", "The remaining notes are on the crystal's structure and ground state.", "Spin–orbit coupling takes the ground state's density of states at the Fermi level from 0.47 to 0.37 per eV per atom."]}, "run_times": {"this_property": ["HSE06 single point (6 atoms, 300 k-points): 15 min on 16 vCPUs (AMD EPYC).", "HSE06 ΔSCF core-level binding energy from a ground state and a spin-polarised core-hole run (24 atoms, 75 k-points): 10 min on 16 vCPUs (AMD EPYC).", "r²SCAN single point (6 atoms, 300 k-points): 4 s on 4 vCPUs (AMD EPYC).", "r²SCAN ΔSCF core-level binding energy from a ground state and a spin-polarised core-hole run (24 atoms, 75 k-points): 52 s on 16 vCPUs (AMD EPYC).", "Together these used 7.0 vCPU-hours."]}}